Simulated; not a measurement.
{"formula": "Pd3V2S8", "space_group": "P-3m1", "property": "spin–orbit splittings at the band edges", "method": {"name": "r²SCAN with spin–orbit coupling", "program": "dft", "known_error": "In our tests on 11 semiconductors with no atom heavier than tellurium, r²SCAN's split-off energies were typically 5% under the measured ones (in Carrier and Wei, arXiv:cond-mat/0403409), while its gaps are usually too narrow, and its spin splittings have had only one test against measurement (Sakano et al., arXiv:1205.3005)."}, "notes": ["The bands, and so the gap, were made self-consistent with spin–orbit coupling, with no atom moved.", "The crystal has an inversion, which with time reversal keeps every level twofold, so no band's spins are split."], "caution": "The crystal's structure or ground state is in some doubt; see the notes after the results.", "structure": {"cell": {"a": 7.235, "c": 6.352}, "sites": [["Pd", "3e", 0.5, 0, 0], ["V", "2d", "1/3", "2/3", 0.3119], ["S", "2d", "1/3", "2/3", 0.6331], ["S", "6i", 0.1716, 0.8284, 0.1852]], "relaxed_in": "r²SCAN+rVV10", "starting_structure": "a calculated one from the Open Quantum Materials Database"}, "values": {"r²SCAN_gap_without_the_coupling_eV": 1.02, "r²SCAN_gap_with_the_coupling_eV": 1.01, "valence_top_at": "L", "conduction_bottom_at": "K", "valence_spin_splitting_meV": 0, "valence_spin_splitting_coefficient_α_eV_Å": 0, "conduction_spin_splitting_meV": 0, "conduction_spin_splitting_coefficient_α_eV_Å": 0}, "ground_state": {"method": "r²SCAN+rVV10", "program": "dft", "energy_above_hull_meV_per_atom": 53, "magnetic_order": "none"}, "notes_on_the_results": {"notes": ["Without the coupling, neither edge is a threefold level that lies clear of the other bands, so no split-off energy is given.", "The remaining notes are on the crystal's structure and ground state.", "At its size, the gap in r²SCAN+rVV10 is typically 20 to 40% too narrow, by our tests, and can be under half the real one."]}, "run_times": {"this_property": ["r²SCAN single point, 2 runs (13 atoms): 8 s (48 k-points) and 12 s (150 k-points) on 4 vCPUs (AMD EPYC).", "r²SCAN single point with band energies, 3 runs (13 atoms, 48 k-points): from 15 s (bands at 15 k-points) to 17 s (bands at 41 k-points) on 4 vCPUs (AMD EPYC), summing to 48 s.", "r²SCAN+SOC single point with band energies (13 atoms, 48 k-points, with a search for the band edges over many further k-points): 13 s on 16 vCPUs (AMD EPYC).", "Together these used 8.0 vCPU-minutes."]}}